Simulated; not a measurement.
{"formula": "CaMg2As2", "space_group": "P-3m1", "property": "point defect", "of": {"defect": "Al on Mg's site"}, "method": {"name": "r²SCAN supercell at one k-point, searched from several starting structures in PBEsol, corrected for its size, and set against HSE06's band edges", "program": "VASP 6.6.1, with our DFT code for the band edges and the permittivity, and pydefect 0.10.1 for the correction"}, "notes": ["Charges from +1 to −1 were calculated, in a supercell of 50 atoms whose images lie 10.4 Å apart. There, at one mean-value k-point, away from Γ, VASP relaxed ten defect structures with PBEsol, and then, with r²SCAN, the best at each charge that the defect held. A relaxation stops, often at its first step in the second functional, once it is predicted to gain under 4 meV more in the first or 8 meV in the second, and that gain is counted. One that runs out of steps may have up to 50 meV left. The size correction (after Kumagai and Oba) uses a static permittivity of 13.2 to 15.6 by axis.", "Only the nearest neighbours are listed, so longer bonds may be left out.", "The remaining notes are on the crystal's structure and ground state.", "The gap in r²SCAN is typically 20 to 30% too narrow, by our tests."], "caution": "Some of these results are doubtful; see the notes after them.", "structure": {"cell": {"a": 4.347, "c": 7.117}, "sites": [["Ca", "1a", 0, 0, 0], ["Mg", "2d", "1/3", "2/3", 0.3662], ["As", "2d", "1/3", "2/3", 0.7492]], "relaxed_in": "r²SCAN", "starting_structure": "a measured one from the Crystallography Open Database"}, "values": {"host_band_gap_eV": 1.91, "stable_charges": [1, 0], "transition_levels": [{"charges": "+1/0", "above_valence_band_eV": 1.88, "below_conduction_band_eV": 0.03, "kind": "shallow donor"}], "formation_energy_with_fermi_level_at_valence_band_top_eV": {"+1": -0.85, "0": 1.03}, "formation_energy_with_fermi_level_in_mid_gap_eV": 0.11, "growth_for_these_energies": {"favours_the_defect": "most", "chemical_potentials_from_elements_at_0_K_eV": {"Al": 0.0, "Mg": -0.7}, "in_equilibrium_with": ["elemental Al", "solid AlAs from the Materials Project", "solid Ca₃Al₂As₄ from the Materials Project"]}}, "ground_state": {"method": "r²SCAN", "program": "our DFT code", "energy_above_hull_meV_per_atom": 0, "magnetic_order": "none"}, "notes_on_the_results": {"notes": ["Aligned by the mean electrostatic potential, HSE06's valence-band top lies 0.21 eV below r²SCAN's, and its conduction-band bottom 0.04 eV above r²SCAN's, whose gap is 1.66 eV with the supercell's settings. Unless it is said below, a deep level stays put while those edges move, so its depth changes by that edge's shift.", "The level (+1/0) is shallow: no deeper state of its electron was found by a search that began in PBEsol, and a hydrogen-like model with a calculated band mass of 0.39 free-electron masses binds it by roughly 0.028 eV.", "At a charge of +1, it has 4 As at 2.52 to 2.56 Å and 3 Mg at 3.16 Å, where Mg had 4 As at 2.64 to 2.73 Å and 3 Mg at 3.15 Å.", "At a charge of −1 the extra electrons spread widely from each of the search's usual starting structures that settled in PBEsol, whose conduction band lies too low. So four distorted starting structures were relaxed again at a k-point where that band lies 0.43 eV higher. None gave a settled structure with those electrons localised in the gap. A DX centre isn't ruled out.", "With the Fermi level less than 0.85 eV above the valence-band top its energy is below zero, so it would form until it had pushed the Fermi level back."], "on_the_method": {"known_error": "Twenty donors' levels were 0.15 eV from measured ones on average, but the seven deeper than 0.1 eV were 0.4 off and the worst 1.4; formation energies were 0.5 eV off for Schottky and Frenkel pairs, nearly all in halides, and a like calculation of neutral oxygen vacancies was 0.8 eV off."}}, "run_times": {"this_property": ["Our DFT code, r²SCAN single point (5 atoms, 108 k-points): 4 s on 4 vCPUs (AMD EPYC).", "Our DFT code, HSE06 single point with band energies (5 atoms, 108 k-points, bands at 2 k-points): 23 s on 16 vCPUs (AMD EPYC).", "Our DFT code, r²SCAN single point with band energies (5 atoms, 196 k-points, bands at 4 k-points): 5 s on 4 vCPUs (AMD EPYC).", "Our DFT code, r²SCAN DFPT Γ-point phonons, permittivity and Born charges with their ground state (5 atoms, 144 k-points, 405-point k-mesh for the density and further k-points of its own for the field's response): 19 s on 16 vCPUs (AMD EPYC).", "pydefect, finite-size charge corrections, 9 runs: 2 to 3 s each on 4 vCPUs, summing to 19 s.", "Its runs, timed or not, include those on the perfect crystal, and any on an element, but not those behind its hull of competing phases."]}}